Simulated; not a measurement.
{"formula": "PdRhO3", "space_group": "Cmmm", "property": "optical response and colour of a metal", "method": {"name": "r²SCAN", "program": "dft", "known_error": "In our tests on 21 metals, its reflectance near 633 nm missed the measured one by 4 percentage points in the median, but by 19 to 28 in copper, TiN and AuAl₂, and in an earlier test by 38 in VN."}, "notes": ["The spectrum is that of independent particles, without local fields or spin–orbit coupling. The free electrons' damping isn't calculated, but taken as 0.1 eV. The transitions between bands are smeared by 0.1 eV, and their lifetimes, which would smooth peaks and dips, are left out.", "A reflectance is a flat surface's at normal incidence, and the colour is that of its mirror reflection in daylight. They and ε are means over polarisations. The film is free-standing and has that mean ε, and the sunlight is AM1.5G. The sphere is far smaller than the wavelength, and a value for a range is a mean over photon energy.", "These are the figures of the magnetic order that is given, and can change much with that order. The plasma energy and colour can be far off if the moments are false.", "The remaining notes are on the crystal's structure and ground state.", "Without a U, r²SCAN can turn an insulating oxide or halide with moments into a metal.", "r²SCAN can give a metal moments that are too large, or that the real one lacks, and can choose the wrong order."], "caution": "Some of these results are doubtful; see the notes after them.", "structure": {"cell": {"a": 7.304, "b": 9.996, "c": 3.066}, "sites": [["Pd", "2a", 0, 0, 0], ["Pd", "2b", 0.5, 0, 0], ["Rh", "4f", 0.25, 0.25, 0.5], ["O", "4j", 0, 0.1441, 0.5], ["O", "8p", 0.1883, 0.3642, 0]], "relaxed_in": "r²SCAN", "starting_structure": "a calculated one from the Alexandria database"}, "values": {"unscreened_plasma_energy_of_free_electrons_eV": null, "polarisation_of_plasmon_and_onset": "none, as they are those of the mean ε", "lowest_plasmon_eV": null, "interband_onset_eV": null, "reflectance_percent": {"450 nm": 37, "550 nm": 37, "633 nm": 35, "650 nm": 34}, "permittivity_at_633_nm": {"ε1": 11, "ε2": 8.0}, "interband_ε2": {"0.5 eV": 29, "0.75 eV": 16, "1 eV": 7.6, "1.25 eV": 6.5, "1.5 eV": 5.4, "2 eV": 8.4, "3 eV": 10, "5 eV": 6.4}, "colour_CIELAB": {"L*": 67, "a*": -1, "b*": -1, "C*": 1}, "sunlight_absorbed_by_an_opaque_piece_percent": 64, "daylight_through_a_10_nm_film_percent": 38, "width_of_hyperbolic_range_eV": 0.0, "absorption_of_a_small_sphere_in_water_um2_per_um3": {"400 to 700 nm": 12, "700 to 1350 nm": 6.3}, "mean_interband_ε2_from_800_to_2500_nm": 11}, "ground_state": {"method": "r²SCAN", "program": "dft", "energy_above_hull_meV_per_atom": 82, "magnetic_order": "antiferromagnetic"}, "notes_on_the_results": {"notes": ["In this method it is a semimetal, whose few free carriers depend on how the Fermi level is smeared. Their plasma energy comes out about 1.4 eV (1.3 along a, 1.3 along b and 1.6 along c), which is too rough to count as a value, and the plasmon gets none either.", "Up to 8 eV, the mean ε₂ of the transitions between bands has a local peak of 11 at 2.9 eV. It is already over 1 at 0.3 eV, the lowest energy that is looked at, so no onset is given.", "At 633 nm, depending on the polarisation, it reflects 35% along a, 39% along b and 31% along c, a contrast of 8 points.", "Between 0.5 and 5 eV, a small sphere of it in water absorbs with its most prominent peak at 1.05 eV, where its cross-section for each volume is 7.7 μm² per μm³ and ε is −1.8 + 8.5i for the polarisation that absorbs most. By 5 eV that cross-section has risen further, to 63. The sphere's plasmon needs ε₁ near −3.5 and a small ε₂.", "From 6.95 eV to 8 eV, the highest that is looked at, ε₁ is negative for one polarisation and positive for another, and that is the widest of several such stretches. But to count as hyperbolic it has to be larger in size than ε₂ in both, and no such range is 0.05 eV wide. Within that stretch it comes nearest at 7.72 eV, where ε is 0.13 + 2.8i along a, 0.74 + 3.9i along b and −0.76 + 3.5i along c."]}, "run_times": {"this_property": ["r²SCAN single point with independent-particle optics (10 atoms, 784 k-points, 392-point k-mesh for the optics, 112 bands, k·p interpolation between the k-points, spin-polarised): 2.6 min on 16 vCPUs (Intel Xeon)."]}}